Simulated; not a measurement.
{"formula": "LaFe4Sb12", "space_group": "Im-3", "property": "the elastic constants, and the bulk, shear and Young's moduli", "method": {"name": "small strains, starting from the crystal as relaxed in LDA", "program": "our DFT code", "run_in": "LDA", "as_run": ["Our DFT code strained the relaxed crystal, in LDA."], "in_general": "The cell is strained slightly along each independent direction, its atoms are relaxed, and the elastic constants are read from the stresses, in the ground state's own method and magnetic order. The moduli are Hill's means for a dense polycrystal at 0 K. They say how a perfect crystal gives at first, and nothing of when it yields or breaks. Our DFT code, VASP or ABINIT gives the forces and stresses, and our own scripts fit the constants to them. Outside our DFT code they also relax the atoms, and they correct VASP's stress for its cutoff."}, "notes": ["Our DFT code strained the relaxed crystal, in LDA."], "structure": {"cell": {"a": 8.981}, "sites": [["La", "2a", 0, 0, 0], ["Fe", "8c", 0.25, 0.25, 0.25], ["Sb", "24g", 0, 0.1639, 0.3351]], "relaxed_in": "LDA", "starting_structure": "a calculated one from the Materials Project"}, "values": {"bulk_modulus_in_GPa": 107, "shear_modulus_in_GPa": 64, "Young's_modulus_in_GPa": 160}, "notes_on_the_results": {"notes": ["Elastic constants in GPa (atoms relaxed under strains of about 2%): C₁₁ = 230, C₁₂ = 45.2, C₄₄ = 50.1.", "A polycrystal, by Hill's mean: bulk modulus 107 GPa, shear modulus 64.1 GPa, Young's modulus 160 GPa, Poisson's ratio 0.25."]}, "run_times": {"this_calculation": ["Our DFT code, LDA relaxation in a fixed cell for the elastic constants, 2 runs (17 atoms, 9×9×9 k-mesh, 5 steps): 2.6 to 2.8 min each on 16 vCPUs (AMD EPYC)."]}}